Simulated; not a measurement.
{"formula": "Ca3Mg2Au3", "space_group": "P6_3/mcm", "property": "plasma frequency and Fermi velocity", "method": {"name": "r²SCAN", "program": "The DFT code and BoltzTraP2 26.3.1", "known_error": "In our tests on 28 metals, its plasma frequencies missed the measured ones by 13% in the median and were mostly too high, most of all in the magnets Fe and FeSn, at 1.7 and 2.6 times the measured."}, "notes": ["BoltzTraP2 interpolated the bands from 5456 irreducible k-points. The sums over the Fermi surface are at 300 K, without spin–orbit coupling. The plasma frequency is Drude's, unscreened. All electrons are taken to have one mean free path λ, which isn't calculated. Correlations that make electrons heavier are left out."], "values": {"plasma_frequency_eV": 3.88, "rms_fermi_velocity_1e5_m_per_s": 4.94, "resistivity_times_mean_free_path_1e-16_ohm_m2": 18.2, "lowest_plasma_frequency_eV": 3.65, "highest_plasma_frequency_eV": 4.0, "resistivity_times_mean_free_path_along_best_axis_1e-16_ohm_m2": 17.8, "resistivity_times_mean_free_path_along_worst_axis_1e-16_ohm_m2": 18.9}, "structure": {"cell": {"a": 8.6, "c": 5.975}, "sites": [["Ca", "6g", 0.2701, 0, 0.25], ["Mg", "4d", "1/3", "2/3", 0], ["Au", "6g", 0.6058, 0, 0.25]], "relaxed_in": "r²SCAN", "starting_structure": "a calculated one from the Alexandria database"}, "ground_state": {"method": "r²SCAN", "program": "dft", "energy_above_hull_meV_per_atom": 43, "magnetic_order": "none"}, "notes_on_the_results": {"notes": ["The plasma frequency is 4.00 eV in the ab plane and 3.65 along c, with a root mean square of 3.88. On their own k-mesh, these sums have 0.57 states per eV and atom at the Fermi level.", "The resistivity times λ is 17.8 × 10⁻¹⁶ Ω m² in the ab plane and 18.9 along c, with a harmonic mean of 18.2."]}, "run_times": {"this_property": ["r²SCAN single point with band energies, 20 runs (16 atoms, 175 k-points): from 15 s (bands at 60 k-points) to 92 s (bands at 909 k-points) on 16 vCPUs, summing to 13 min.", "BoltzTraP2, band interpolation and Boltzmann transport, 6 runs (16 atoms): from 5 s (7 bands, 144 irreducible k-points) to 38 s (8 bands, 2,002 irreducible k-points) on 4 vCPUs (Intel Xeon), summing to 81 s.", "BoltzTraP2, band interpolation and Boltzmann transport (16 atoms, 8 bands, 5,456 irreducible k-points): 3.0 min on 32 vCPUs (AMD EPYC).", "Together these used 5.2 vCPU-hours."]}}